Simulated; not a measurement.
{"formula": "Sc3Ir2PdSn3", "space_group": "P-62m", "property": "phonon-limited electrical resistivity", "method": {"name": "Harmonic phonons and their coupling to the electrons by linear response in PBEsol, with spin–orbit coupling, and then the Boltzmann equation, whose result our own script scales to the converged plasma energy", "program": "dft", "known_error": "In our tests on 16 heavy metals it gave 0.6 to 1.3 times the measured resistivities, and typically 0.85 times."}, "notes": ["The mesh of phonons stands for a supercell 13 Å wide. The electrons' smearing of 0.4 eV, with which the phonons were calculated, can hide a weak charge-density wave. For the sums over the Fermi surface, the phonons and their coupling were interpolated onto a much denser mesh.", "The resistivity that is given without an axis is the inverse of the conductivity's mean over directions, the mean free path is a mean too, and the plasma energy a root mean square.", "In our tests on 19 superconductors, which were without spin–orbit coupling, λ in PBEsol missed the value inferred from experiment by a factor of 1.4 on average.", "It's in PBEsol since we don't run r²SCAN's linear response with spin–orbit coupling."], "caution": "Some of these results are doubtful; see the notes after them.", "structure": {"cell": {"a": 7.629, "c": 3.343}, "sites": [["Sc", "3f", 0.3922, 0, 0], ["Ir", "2d", "1/3", "2/3", 0.5], ["Pd", "1a", 0, 0, 0], ["Sn", "3g", 0.7175, 0, 0.5]], "relaxed_in": "r²SCAN", "starting_structure": "a calculated one from the Open Quantum Materials Database"}, "values": {"resistivity_300K_microohm_cm": 52, "resistivity_by_axis_300K_microohm_cm": {"a": 120, "c": 24}, "resistivity_rise_300K_percent_per_K": 0.36, "resistivity_77K_microohm_cm": 9.2, "resistivity_of_8nm_wire_along_best_of_three_axes_300K_microohm_cm": 37, "current_weighted_mean_free_path_300K_nm": 12, "drude_lifetime_300K_fs": 21, "electronic_thermal_conductivity_by_wiedemann_franz_300K_W_per_m_K": 14, "plasma_energy_eV": 2.1, "plasma_energy_by_axis_eV": {"a": 1.2, "c": 3.3}, "root_mean_square_fermi_speed_1e6_m_per_s": 0.41, "states_of_both_spins_at_fermi_level_per_eV_per_atom": 0.19, "electron_phonon_coupling_lambda": 0.18, "transport_electron_phonon_coupling": 0.24, "phonon_energy_below_which_half_of_the_transport_coupling_lies_meV": 12, "phonon_energy_below_which_half_of_the_resistivity_at_77K_lies_meV": 8.7}, "ground_state": {"method": "r²SCAN", "program": "dft", "energy_above_hull_meV_per_atom": 0, "magnetic_order": "none"}, "notes_on_the_results": {"notes": ["The values aren't for the structure given, but for the one to which it relaxes again in PBEsol without spin–orbit coupling, where its volume is 2.2% smaller.", "In μΩ cm, the resistivity is 1207 times the transport coupling, λ_tr, over the square of the plasma energy in eV, times 0.97 for how fully 300 K excites the phonons, and times 0.83 for the rest: the current favours the states that scatter least, and the bands change within kT of the Fermi level. The rise with temperature and the value at 77 K are by Ziman's formula, which at 77 K lay 10 to 80% above the full Boltzmann equation in our tests.", "The wire is a square one along c, the best of three directions at right angles, whose walls scatter every electron diffusely. Wires in other directions may differ: in our two tests on cubic metals, they gave up to 7% more in NiAl, and about twice as much in ReO₃.", "The mean free path isn't scaled to the converged plasma energy, and its convergence with the mesh for the Fermi surface wasn't checked. With an eighth of the points on the mesh for the Fermi surface, the resistivity comes out 4% lower, and changes by up to 6% along single directions, and the wire's differs by 3%. That is usually mostly the coarser mesh's own error, and no error bar. The full mesh's density of states is within 3% of the converged one. The phonons' own mesh wasn't refined."]}, "run_times": {"this_property": ["PBEsol single point, 2 runs (9 atoms): 9 s (63 k-points) and 26 s (735 k-points) on 4 vCPUs (Intel Xeon).", "PBEsol relaxation (9 atoms, 275 k-points, 6 steps): 29 s on 4 vCPUs (Intel Xeon).", "PBEsol+SOC DFPT electron–phonon coupling with its ground state, Boltzmann resistivity and Eliashberg equations (9 atoms, 432 k-points, 16-point q-mesh, 5,488-point fine k- and q-mesh): 44 min on 60 vCPUs (Intel Xeon).", "Together these used 44 vCPU-hours."]}}